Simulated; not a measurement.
{"formula": "Ca2CuGe3", "space_group": "P6/mmm", "property": "plasma frequency and Fermi velocity", "method": {"name": "r²SCAN", "program": "The DFT code and BoltzTraP2 26.3.1", "known_error": "In our tests on 28 metals, its plasma frequencies missed the measured ones by 13% in the median and were mostly too high, most of all in the magnets Fe and FeSn, at 1.7 and 2.6 times the measured."}, "notes": ["BoltzTraP2 interpolated the bands from 176 irreducible k-points. The sums over the Fermi surface are at 300 K, without spin–orbit coupling. The plasma frequency is Drude's, unscreened. All electrons are taken to have one mean free path λ, which isn't calculated. Correlations that make electrons heavier are left out."], "structure": {"cell": {"a": 8.266, "c": 4.348}, "sites": [["Ca", "1a", 0, 0, 0], ["Ca", "3f", 0.5, 0, 0], ["Cu", "2d", "1/3", "2/3", 0.5], ["Ge", "6m", 0.1711, 0.3422, 0.5]], "relaxed_in": "r²SCAN", "starting_structure": "a calculated one, made by putting other elements into a structure from the Materials Project or the Crystallography Open Database and relaxing it with the learned potential PET-OMat"}, "values": {"plasma_frequency_eV": 2.89, "rms_fermi_velocity_1e5_m_per_s": 5.2, "resistivity_times_mean_free_path_1e-16_ohm_m2": 32.2, "lowest_plasma_frequency_eV": 2.48, "highest_plasma_frequency_eV": 3.56, "resistivity_times_mean_free_path_along_best_axis_1e-16_ohm_m2": 22.9, "resistivity_times_mean_free_path_along_worst_axis_1e-16_ohm_m2": 40.3}, "ground_state": {"method": "r²SCAN", "program": "dft", "energy_above_hull_meV_per_atom": 10, "magnetic_order": "none"}, "notes_on_the_results": {"notes": ["The plasma frequency is 2.48 eV in the ab plane and 3.56 along c, with a root mean square of 2.89. On their own k-mesh, these sums have 0.25 states per eV and atom at the Fermi level.", "The resistivity times λ is 40.3 × 10⁻¹⁶ Ω m² in the ab plane and 22.9 along c, with a harmonic mean of 32.2.", "The remaining notes are on the crystal's structure and ground state.", "The crystal lies 10 meV per atom above another structure of this formula, one from Alexandria in space group Fmmm."]}, "run_times": {"this_property": ["r²SCAN single point with band energies (12 atoms, 225 k-points, bands at 42 k-points): 24 s on 4 vCPUs (AMD EPYC).", "r²SCAN single point with band energies, 4 runs (12 atoms, 225 k-points): from 13 s (bands at 80 k-points) to 22 s (bands at 320 k-points) on 16 vCPUs (AMD EPYC), summing to 70 s.", "BoltzTraP2, band interpolation and Boltzmann transport, 3 runs (12 atoms): from 4 s (6 bands, 42 irreducible k-points) to 5 s (7 bands, 176 irreducible k-points) on 4 vCPUs (AMD EPYC), summing to 13 s.", "Together these used 21 vCPU-minutes."]}}